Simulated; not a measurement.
{"formula": "Y3ZrIn4", "space_group": "P4/mmm", "property": "orbital make-up of the electronic states", "method": {"name": "r²SCAN, with Löwdin's projections of the states", "program": "our DFT code", "known_error": "In our tests on 61 crystals, our DFT code and VASP agreed within 0.05 eV on a centre and 1 point on a share nine times in ten, but another choice of orbitals often changes a share by 10 to 60% of itself, and typically moves a centre by 0.1 eV, or by 0.3 for an early metal's d and 0.7 for a metal's p."}, "notes": ["Our DFT code projects the states on free atoms' orbitals, made orthogonal by Löwdin's method, and our own script averages over energy, so counts and shares are approximate.", "A shell's centre is the mean energy of the middle 80% of its filled states, over all its element's atoms, and its marks are the means around their 10% and 90% points. Its count includes its share of the bonds, so a formally empty shell has one too.", "Energies are from the Fermi level, and states are counted down to −17 eV. A shell may have gaps between its marks, so its centre is a mean and needn't be a level. Weight in a distant band can pull a mark far out, and the centre too.", "Densities of states are of both spins, and are converged to about 5%, except beside narrow peaks and in dips. Those at the Fermi level are averaged over about 0.1 eV, so beside a steep edge they take in its tail.", "The rest of the states lies in shells that aren't named, such as most elements' outer s, or in no orbital, as between the atoms. Most metals' empty p shells aren't projected on, so their neighbours' counts and shares take in part of that weight.", "The d shell of Y is wide enough to take in part of the neighbours' states, so its weight in the filled states and at the Fermi level can be too high.", "These states are calculated without spin–orbit coupling, which would split In 5p.", "The remaining notes are on the crystal's structure and ground state.", "r²SCAN can give a metal moments that are too large, or that the real one lacks, and can choose the wrong order."], "caution": "The crystal's structure or ground state is in some doubt; see the notes after the results.", "values": {"filled_shells": {"Y 4d": {"electrons_per_atom": 2.1, "centre_eV": -2.06, "lower_mark_eV": -5.7, "upper_mark_eV": -0.3}, "Zr 4d": {"electrons_per_atom": 3.1, "centre_eV": -1.69, "lower_mark_eV": -5.0, "upper_mark_eV": -0.4}, "In 5s": {"electrons_per_atom": 1.1, "centre_eV": -6.03, "lower_mark_eV": -7.6, "upper_mark_eV": -3.3}, "In 5p": {"electrons_per_atom": 2.2, "centre_eV": -2.42, "lower_mark_eV": -5.7, "upper_mark_eV": -0.8}}, "states_at_the_fermi_level_per_eV_per_atom": 0.45, "mean_states_per_eV_per_atom_in_ranges_from_the_fermi_level": {"−1.5 to 0 eV": 0.59, "−0.3 to 0 eV": 0.44, "0 to 0.3 eV": 0.62, "0 to 1.5 eV": 0.96}, "shares_at_the_fermi_level_percent": {"Y 4d": 45, "Zr 4d": 25, "In 5p": 20, "In 5s": 5, "the rest": 6}, "states_at_the_fermi_level_per_eV_per_atom_of_its_element": {"Y 4d": 0.53, "Zr 4d": 0.89, "In 5s": 0.049, "In 5p": 0.18}}, "structure": {"cell": {"a": 3.8, "c": 14.063}, "sites": [["Y", "1a", 0, 0, 0], ["Y", "2g", 0, 0, 0.2612], ["Zr", "1b", 0, 0, 0.5], ["In", "2h", 0.5, 0.5, 0.1305], ["In", "2h", 0.5, 0.5, 0.3899]], "relaxed_in": "r²SCAN", "starting_structure": "a calculated one from the Alexandria database"}, "ground_state": {"method": "r²SCAN", "program": "our DFT code", "energy_above_hull_meV_per_atom": 59, "magnetic_order": "ferromagnetic", "kind_of_order_is_decided_in_this_method": false}, "notes_on_the_results": {"notes": ["Within 1.5 eV of the Fermi level the density of states, per eV and atom and averaged over about 0.1 eV, is highest (1.39) at +0.75 eV. Within 1.5 eV of the Fermi level it is lowest (0.41) at −0.05 eV.", "The remaining notes are on the crystal's structure and ground state.", "The magnetic order is undecided, since the lowest states are too close to rank with confidence."]}, "run_times": {"this_property": ["Our DFT code, r²SCAN single point with density of states, 2 runs (8 atoms, 1,445-point k-mesh for the density of states, spin-polarised): 29 s (243 k-points) and 67 s (784 k-points) on 16 vCPUs (AMD EPYC)."]}}